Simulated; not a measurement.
{"material": "amorphous Si₆₂Al₃₈ oxynitride with 43% N", "family": "silicate glasses and oxynitrides", "design": {"base": "Al", "second": "Si", "second_percent": 62, "third": null, "third_percent": 0, "fourth": null, "fourth_percent": 0, "nitrogen": 43}, "nominal_atomic_percent": {"Al": 15.26, "N": 25.73, "O": 34.11, "Si": 24.9}, "method": "One cell of this glass, which learned potentials quenched from the melt and DFT then relaxed. One cell's values scatter about the glass's. Springs kept the hot anions from pairing. So fast a quench leaves more disorder than a real glass has, and the composition may really crystallise or unmix. VASP then calculated the cells in r²SCAN+rVV10 at one k-point, without spin. A cell counts as relaxed if no force is over 0.15 eV/Å. A learned potential proposes how the ions follow a strain or a field, and directions in which it slides are pinned. That can leave one cell's modulus a fifth too high. The moduli are Voigt's averages, an upper bound. Neighbours are counted within 1.32 times the cation's usual distance to its three nearest anions, and their means are over the cations. The mean bond length averages each kind of bond's median. The formation energy is from the elements' crystals and molecules, whose runs had their own cutoff and k-meshes, with no correction. The electrons' responses are plain r²SCAN's. The spectrum is of independent electrons on a finer mesh, with the empty bands raised by HSE06's shift. Tauc's line is fitted where α is 30,000 to 200,000 per cm, and no gap is given where it ends well below the cells' lowest transitions. The index is at 633 nm, from ε∞ in a finite field, with that spectrum's dispersion.", "check_against_measurements": {"summary": "Against measurements on dense films and bulk glasses of oxides and oxynitrides, this method's mean error, and its root-mean-square error in a change, were: density 1% low and 5% (45 cases); Young's modulus 18% low and 21% (29 cases); index 1% high and 3% (34 cases); dielectric constant κ 3% low and 37% (76 cases); Tauc gap 13% low and 23% (31 cases, and 1 with no value). Over amorphous materials of all sorts, they were 1% high and 2% for 50 bond lengths, and 1% high and 13% for 53 coordination numbers. No formation energy or thermal conductivity was compared.", "properties": {"density": {"bar": "met", "least_change_taken_as_resolved": "12%"}, "Young's modulus": {"bar": "missed, with an error in a change of 21% (23% among films), against a bar of 11% and 64% for predicting no change", "least_change_taken_as_resolved": "26%"}, "refractive index": {"bar": "missed, with an error in a change of 4.1% among films, against a bar of 3.5% and 19% for predicting no change", "least_change_taken_as_resolved": "7%"}, "dielectric constant κ": {"bar": "missed, with an error in a change of 37% (45% among films), against a bar of 15% and 90% for predicting no change", "least_change_taken_as_resolved": "45%"}, "Tauc gap": {"bar": "missed, with an error in a change of 23%, against a bar of 9% and 39% for predicting no change", "least_change_taken_as_resolved": "26%"}, "mean bond length": {"bar": "missed, with an error in a change of 2.7% among films, against a bar of 2% and 22% for predicting no change", "least_change_taken_as_resolved": "4%"}, "mean coordination number": {"bar": "missed, with an error in a change of 13% (15% among films), against a bar of 10% and 69% for predicting no change", "least_change_taken_as_resolved": "17%"}}}, "atoms_in_the_cell": {"Al": 15, "N": 25, "O": 33, "Si": 24}, "density_g_per_cm3": 2.883, "youngs_modulus_gpa": 162.282, "mean_coordination": 4.128, "mean_bond_length_angstrom": 1.744, "formation_energy_ev_per_atom": -2.182, "static_dielectric_constant": 7.169, "refractive_index": 1.776, "tauc_gap_ev": 5.382, "bulk_modulus_gpa": 113.388, "shear_modulus_gpa": 64.323, "electronic_dielectric_constant": 3.09, "hse06_gap_between_levels_at_gamma_ev": 4.85, "failures": [], "structure_from_the_learned_potential": {"cubic_cell_side_angstrom": 10.433, "positions_angstrom": {"Al": [[7.344, 5.793, 2.1], [2.517, 8.187, 7.997], [4.158, 3.982, 5.848], [2.049, 7.863, 3.485], [5.2, 2.329, 0.367], [6.951, 2.987, 5.847], [8.992, 4.616, 10.156], [8.469, 0.128, 2.814], [1.238, 5.881, 1.165], [10.063, 9.962, 10.421], [7.729, 9.678, 8.995], [9.655, 7.97, 1.932], [4.484, 6.455, 1.538], [6.287, 4.708, 9.578], [9.944, 7.234, 9.107]], "N": [[2.129, 9.716, 7.095], [3.772, 6.898, 8.194], [9.34, 2.968, 4.51], [0.071, 8.216, 5.921], [7.723, 4.673, 5.932], [8.835, 6.781, 7.63], [4.653, 5.742, 5.75], [7.944, 7.521, 2.298], [8.234, 4.618, 3.104], [6.709, 10.126, 2.646], [3.086, 3.56, 7.224], [3.76, 1.063, 8.439], [8.537, 1.773, 2.133], [8.099, 1.747, 6.529], [6.206, 10.286, 5.318], [4.199, 3.07, 1.668], [3.703, 4.146, 4.099], [2.792, 6.906, 0.549], [3.105, 9.372, 9.545], [8.273, 9.546, 7.234], [9.636, 2.943, 10.41], [2.15, 6.753, 4.976], [6.335, 2.526, 3.841], [1.813, 9.61, 4.185], [0.753, 0.658, 9.349]], "O": [[3.54, 6.752, 3.046], [5.99, 9.699, 8.979], [4.795, 5.526, 10.325], [5.121, 3.241, 9.182], [4.873, 0.654, 0.42], [8.436, 0.538, 10.107], [2.248, 4.968, 9.327], [1.005, 5.402, 6.94], [0.675, 3.211, 8.306], [0.384, 0.808, 5.902], [1.073, 7.506, 8.542], [5.689, 8.018, 3.869], [0.703, 7.105, 2.443], [2.053, 1.554, 2.512], [6.204, 5.796, 7.959], [7.989, 4.414, 8.662], [4.206, 0.571, 3.579], [2.819, 9.306, 1.95], [5.339, 2.803, 6.6], [9.638, 9.729, 1.838], [10.16, 5.958, 0.024], [8.756, 0.274, 4.615], [1.708, 4.366, 1.892], [10.01, 5.808, 4.875], [7.793, 7.906, 5.307], [8.988, 8.611, 9.754], [0.803, 8.673, 0.403], [2.01, 2.579, 0.113], [7.477, 5.312, 0.399], [6.912, 2.747, 0.286], [5.49, 7.855, 1.315], [5.626, 5.208, 2.447], [5.524, 8.077, 6.619]], "Si": [[2.409, 8.613, 0.498], [3.522, 5.88, 4.47], [4.259, 2.584, 7.932], [4.996, 6.632, 7.106], [7.664, 0.187, 6.102], [6.488, 8.438, 2.447], [2.69, 0.159, 3.089], [4.603, 10.329, 9.476], [8.339, 1.981, 0.482], [8.889, 8.112, 6.528], [4.946, 3.745, 3.022], [8.127, 2.936, 3.214], [9.482, 1.598, 5.464], [5.812, 0.637, 3.772], [2.466, 2.936, 1.638], [8.914, 4.673, 4.687], [6.271, 8.526, 5.272], [3.407, 6.068, 9.587], [1.752, 4.333, 7.882], [7.816, 5.466, 7.405], [1.092, 9.711, 5.754], [0.628, 2.338, 9.691], [2.21, 0.197, 8.528], [0.717, 6.549, 5.783]]}}, "structure_relaxed_by_dft": {"cubic_cell_side_angstrom": 10.407, "positions_angstrom": {"Al": [[7.331, 5.794, 2.096], [2.515, 8.159, 7.964], [4.14, 3.958, 5.821], [2.056, 7.856, 3.472], [5.182, 2.316, 0.363], [6.93, 2.988, 5.826], [8.963, 4.601, 10.135], [8.468, 0.122, 2.823], [1.234, 5.855, 1.175], [10.03, 9.937, 10.397], [7.704, 9.642, 8.982], [9.66, 7.956, 1.898], [4.48, 6.441, 1.531], [6.27, 4.7, 9.555], [9.928, 7.216, 9.09]], "N": [[2.138, 9.69, 7.072], [3.761, 6.868, 8.172], [9.335, 2.977, 4.509], [0.065, 8.215, 5.908], [7.703, 4.674, 5.904], [8.825, 6.763, 7.613], [4.654, 5.712, 5.729], [7.941, 7.521, 2.279], [8.24, 4.614, 3.08], [6.702, 10.121, 2.63], [3.077, 3.542, 7.204], [3.753, 1.054, 8.428], [8.553, 1.769, 2.142], [8.075, 1.754, 6.521], [6.184, 10.277, 5.302], [4.183, 3.069, 1.658], [3.677, 4.132, 4.082], [2.782, 6.878, 0.546], [3.088, 9.337, 9.528], [8.248, 9.528, 7.229], [9.609, 2.93, 10.386], [2.164, 6.763, 4.983], [6.319, 2.529, 3.827], [1.806, 9.595, 4.18], [0.74, 0.64, 9.326]], "O": [[3.528, 6.731, 3.029], [5.971, 9.657, 8.966], [4.779, 5.502, 10.305], [5.125, 3.229, 9.15], [4.846, 0.642, 0.438], [8.404, 0.527, 10.091], [2.229, 4.941, 9.304], [0.996, 5.371, 6.909], [0.66, 3.183, 8.267], [0.396, 0.827, 5.908], [1.078, 7.475, 8.51], [5.669, 8.016, 3.84], [0.713, 7.083, 2.441], [2.034, 1.545, 2.5], [6.191, 5.787, 7.939], [7.972, 4.393, 8.636], [4.194, 0.57, 3.556], [2.792, 9.261, 1.953], [5.323, 2.783, 6.574], [9.636, 9.715, 1.834], [10.138, 5.939, 0.033], [8.739, 0.282, 4.619], [1.683, 4.339, 1.891], [9.992, 5.816, 4.861], [7.757, 7.886, 5.304], [8.958, 8.58, 9.733], [0.776, 8.622, 0.4], [2.006, 2.563, 0.098], [7.453, 5.305, 0.396], [6.89, 2.737, 0.323], [5.48, 7.843, 1.294], [5.616, 5.199, 2.449], [5.475, 8.071, 6.588]], "Si": [[2.388, 8.572, 0.498], [3.514, 5.869, 4.461], [4.251, 2.57, 7.909], [4.984, 6.615, 7.082], [7.638, 0.195, 6.099], [6.486, 8.434, 2.423], [2.678, 0.156, 3.082], [4.585, 10.289, 9.466], [8.32, 1.97, 0.496], [8.86, 8.098, 6.515], [4.931, 3.736, 3.015], [8.121, 2.935, 3.206], [9.465, 1.614, 5.474], [5.8, 0.648, 3.756], [2.456, 2.921, 1.628], [8.903, 4.679, 4.668], [6.24, 8.522, 5.249], [3.39, 6.04, 9.562], [1.739, 4.308, 7.856], [7.802, 5.452, 7.384], [1.089, 9.697, 5.745], [0.613, 2.32, 9.661], [2.202, 0.192, 8.507], [0.723, 6.551, 5.777]]}}, "run_times": ["melt and quench on the learned potential PET-MAD-S 1.6 (with VASP's single points, to correct its pressure), 6 runs (95 to 97 atoms): 6,098 to 6,372 s each on 4 vCPUs (AMD EPYC).", "r²SCAN+rVV10 relaxation in VASP, 6 runs (95 to 97 atoms): 153 to 319 s each on 16 vCPUs (AMD EPYC, Intel Xeon).", "r²SCAN response to a field in VASP, 4 runs (97 atoms): 592 to 985 s each on 16 vCPUs (AMD EPYC).", "r²SCAN+rVV10 force constants in VASP, 4 runs (97 atoms): 387 to 951 s each on 16 vCPUs (AMD EPYC, Intel Xeon).", "r²SCAN+rVV10 elastic constants in VASP, 6 runs (95 to 97 atoms): 512 to 832 s each on 16 vCPUs (AMD EPYC, Intel Xeon).", "HSE06 levels in VASP, 4 runs (97 atoms): 96 to 116 s each on 16 vCPUs (AMD EPYC, Intel Xeon).", "r²SCAN optical spectrum in VASP, 4 runs (97 atoms): 334 to 482 s each on 16 vCPUs (AMD EPYC, Intel Xeon)."]}